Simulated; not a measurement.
{"formula": "Rb3AsO4", "space_group": "Pnma", "property": "refractive index and optical absorption", "method": {"name": "r²SCAN by independent particles, moved to HSE06's gap, without excitons, local fields, phonons or spin–orbit coupling", "program": "dft", "known_error": "In our tests on 54 crystals with direct gaps over 1.2 eV, it missed the refractive index measured below the gap by 3% on average, while Abbe numbers were about a quarter too high, and absorption near the edge was often only half the measured."}, "notes": ["The remaining notes are on the crystal's structure and ground state.", "The gap in r²SCAN is typically 20 to 30% too narrow, by our tests."], "caution": "The crystal's structure or ground state is in some doubt; see the notes after the results.", "values": {"refractive_index_at_long_wavelengths": 1.6, "electronic_permittivity": 2.57, "refractive_index_at_589_nm": 1.62, "birefringence_at_long_wavelengths": 0.006, "birefringence_at_589_nm": 0.007, "abbe_number": 54, "onset_of_direct_absorption_at_1_per_μm_eV": 5.95, "onset_above_band_gap_eV": 0.73, "onset_of_direct_absorption_at_10_per_μm_eV": 6.47, "direct_absorption_at_589_nm_per_μm": 0, "efficiency_of_an_ideal_solar_cell_0.5_μm_thick_by_direct_absorption_percent": 0.0}, "structure": {"cell": {"a": 11.938, "b": 8.595, "c": 6.365}, "sites": [["Rb", "4c", 0.0701, 0.25, 0.138], ["Rb", "8d", 0.1446, 0.007, 0.696], ["As", "4c", 0.3859, 0.25, 0.7805], ["O", "4c", 0.266, 0.25, 0.925], ["O", "4c", 0.4962, 0.25, 0.9506], ["O", "8d", 0.1092, 0.5874, 0.1294]], "relaxed_in": "r²SCAN", "starting_structure": "a calculated one from the Materials Cloud three-dimensional crystals database, as copied in the data set Massive Atomic Diversity"}, "ground_state": {"method": "r²SCAN", "program": "dft", "energy_above_hull_meV_per_atom": 0, "magnetic_order": "none"}, "notes_on_the_results": {"notes": ["Every transition is moved up by 1.04 eV, which makes the least direct gap 5.23 eV, as in HSE06. That is also its band gap, to within 0.02 eV.", "The transition across r²SCAN's least direct gap, at Γ, is forbidden or nearly so: its Kane energy 2|p|²/m is under 0.01 eV. The first transition at that point whose mean Kane energy is 1 eV or more lies 0.72 eV higher.", "Direct absorption that is under 1 per μm, but can still matter in a thick piece, begins at the least direct gap of 5.23 eV.", "Some polarisation reaches 1 per μm at 5.94 eV, and at 6.03 eV all of them do, a spread of 0.09 eV. By axis, it is first reached at 5.94 eV along a, 5.95 eV along b and 6.03 eV along c.", "Up to 12 eV, the mean ε₂, smoothed by 0.1 eV, has peaks of 1.2 at 7.8 eV, 3.2 at 8.5 eV, 2.5 at 9.8 eV and 1.9 at 11.2 eV.", "The onsets share the error of HSE06's gap. In our tests on crystals other than halides to which it gave 4 to 6 eV, HSE06 missed 14 measured band gaps by 0.4 eV on average, nearly always too narrow, and 28 edges of absorption by as much, either way.", "The remaining notes are on the crystal's structure and ground state.", "Only estimates put some other structures of this formula higher, so one may still be lower. They rest partly on a stored DFT result in the DFT code's r²SCAN+rVV10, shifted by a fit to the scale of the DFT code's r²SCAN, and partly on a structure that a learned potential relaxed, and DFT didn't."]}, "run_times": {"this_property": ["HSE06 single point with band energies (32 atoms, 12 k-points, bands at 7 k-points): 48 s on 32 vCPUs (AMD EPYC).", "r²SCAN single point with independent-particle optics (32 atoms, 36 k-points, 125 empty bands, k·p interpolation between the k-points): 19 min on 4 vCPUs (AMD EPYC).", "r²SCAN single point with independent-particle optics (32 atoms, 36 k-points, 1 k-point for the optics, 66 empty bands): 18 s on 16 vCPUs (AMD EPYC).", "Together these used 1.8 vCPU-hours."]}}